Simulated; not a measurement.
{"formula": "In", "space_group": "I4/mmm", "property": "relaxed structure and ground state", "method": {"name": "vdW-DF3-opt2", "program": "VASP 6.6.1", "in_general": "The crystal is relaxed with density functional theory in VASP, a plane-wave PAW code, using vdW-DF3-opt2, a nonlocal van der Waals functional, with spin. DFT starts from a learned potential's guess (PET-MAD or PET-OMat) where that lies near the starting structure, and from the starting structure too where the guess goes far. A few collinear magnetic orders are tried wherever a moment survives, and the relaxation keeps the starting symmetry unless such an order lowers it. All this is at 0 K, for perfectly ordered crystals, without zero-point energy, spin–orbit coupling or a Hubbard U. VASP gives the energies, forces and stresses, and our own optimiser moves the atoms and the cell, with the stress corrected for the finite cutoff."}, "values": {"volume_Å3_per_atom": 26.63, "density_g_per_cm3": 7.16, "formation_energy_eV_per_atom": 0.0, "band_gap_eV": 0.0, "magnetic_order": "none"}, "structure": {"cell": {"a": 3.194, "c": 5.221}, "sites": [["In", "2a", 0, 0, 0]], "relaxed_in": "vdW-DF3-opt2", "starting_structure": "a measured one from the Crystallography Open Database", "before_relaxation": {"space_group": "I4/mmm", "cell": {"a": 3.251, "c": 4.947}, "sites": [["In", "2a", 0, 0, 0]]}}, "measured": ["Measured at an unlisted temperature: a = 3.251 Å and c = 4.947 Å (Moshopoulou et al., Acta Crystallographica B, 2006; COD 2100456). The relaxed volume is 1.9% larger."], "notes_on_the_results": {"notes": ["Relaxed In: space group I4/mmm, 1 atom in the primitive cell, 26.63 Å³ per atom, 7.16 g/cm³", "Neighbours: In has 12 In (4 at 3.19 and 8 at 3.45 Å) [cuboctahedron].", "Formation energy: 0.000 eV per atom, from tetragonal In (space group I4/mmm).", "Magnetism: no moments survive from a start with parallel spins.", "Band gap (vdW-DF3-opt2): none, so it is a metal. The density of states at the Fermi level, averaged over about 0.1 eV, is 0.45 per eV per atom."]}, "run_times": {"this_calculation": ["VASP, vdW-DF3-opt2 single point (1 atom, 200 k-points, spin-polarised, light settings): 15 s on 16 vCPUs (Intel Xeon).", "The learned potential PET-OMat, finite-difference Hessian to precondition DFT's relaxation, 2 runs (1 atom): 10 to 11 s each on 4 vCPUs (AMD EPYC).", "VASP, vdW-DF3-opt2 relaxation, 2 runs (1 atom, 4 steps): 44 s (2,000 k-points) and 71 s (4,000 k-points) on 16 vCPUs (Intel Xeon).", "VASP, vdW-DF3-opt2 single point with band energies (1 atom, 12×12×12 k-mesh, bands at 336 k-points): 27 s on 16 vCPUs (AMD EPYC).", "Together these used 43 vCPU-minutes."]}}